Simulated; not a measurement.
{"formula": "C17H15N5O2", "space_group": "P1", "property": "spin–orbit splittings at the band edges", "method": {"name": "r²SCAN with spin–orbit coupling", "program": "dft", "known_error": "In our tests on 11 semiconductors with no atom heavier than tellurium, r²SCAN's split-off energies were typically 5% under the measured ones (in Carrier and Wei, arXiv:cond-mat/0403409), while its gaps are usually too narrow, and its spin splittings have had only one test against measurement (Sakano et al., arXiv:1205.3005)."}, "notes": ["The bands, and so the gap, were made self-consistent with spin–orbit coupling, with no atom moved.", "Coordinates of k are in the reciprocal axes of the conventional cell."], "caution": "The crystal's structure or ground state is in some doubt; see the notes after the results.", "values": {"r²SCAN_gap_without_the_coupling_eV": 1.89, "r²SCAN_gap_with_the_coupling_eV": 1.9, "valence_top_at": "near k = (0.5, −0.42, 0.17)", "conduction_bottom_at": "near k = (0.02, −0.48, 0.21)", "valence_spin_splitting_meV": 1, "valence_spin_splitting_coefficient_α_eV_Å": "under 0.05", "conduction_spin_splitting_meV": 0, "conduction_spin_splitting_coefficient_α_eV_Å": "under 0.05"}, "structure": {"cell": {"a": 4.699, "b": 5.71, "c": 13.412, "alpha": 79.76, "beta": 87.48, "gamma": 90.14}, "sites": [["C", "1a", 0, 0, 0], ["C", "1a", 0.0062, 0.6913, 0.525], ["C", "1a", 0.1989, 0.5376, 0.3489], ["C", "1a", 0.2107, 0.8233, 0.4604], ["C", "1a", 0.228, 0.8769, 0.0563], ["C", "1a", 0.2917, 0.9637, 0.1465], ["C", "1a", 0.3065, 0.7491, 0.3715], ["C", "1a", 0.3373, 0.1264, 0.6933], ["C", "1a", 0.3817, 0.2713, 0.7643], ["C", "1a", 0.4885, 0.9153, 0.6989], ["C", "1a", 0.5253, 0.8952, 0.3021], ["C", "1a", 0.5743, 0.2105, 0.8403], ["C", "1a", 0.6816, 0.8522, 0.7738], ["C", "1a", 0.7269, -0.0008, 0.845], ["C", "1a", 0.8925, 0.4842, 0.5009], ["C", "1a", 0.9441, 0.2385, 0.1177], ["C", "1a", 0.9908, 0.4074, 0.4128], ["H", "1a", 0.0484, 0.7738, 0.9062], ["H", "1a", 0.1833, 0.1754, 0.6356], ["H", "1a", 0.2764, 0.4747, 0.281], ["H", "1a", 0.295, 0.9871, 0.4786], ["H", "1a", 0.2619, 0.4341, 0.7625], ["H", "1a", 0.4541, 0.7976, 0.6454], ["H", "1a", 0.5028, 0.084, 0.3048], ["H", "1a", 0.5996, 0.3222, 0.8964], ["H", "1a", 0.6496, 0.5099, 0.1091], ["H", "1a", 0.7415, 0.8403, 0.3213], ["H", "1a", 0.7291, 0.3837, 0.5505], ["H", "1a", 0.7961, 0.6859, 0.7793], ["H", "1a", 0.8682, 0.4667, 0.2138], ["H", "1a", 0.9071, 0.2446, 0.3936], ["H", "1a", 0.9334, 0.7526, 0.5937], ["O", "1a", 0.3129, 0.5972, 0.9601], ["O", "1a", 0.5038, 0.8562, 0.1995], ["N", "1a", 0.1519, 0.135, 0.1786], ["N", "1a", 0.3715, 0.6848, 0.0371], ["N", "1a", 0.8036, 0.4137, 0.1507], ["N", "1a", 0.8656, 0.1802, 0.0306], ["N", "1a", 0.928, 0.9193, 0.9163]], "relaxed_in": "r²SCAN+rVV10", "starting_structure": "a measured one from the Crystallography Open Database"}, "ground_state": {"method": "r²SCAN+rVV10", "program": "dft", "energy_above_hull_meV_per_atom": 250, "magnetic_order": "none"}, "notes_on_the_results": {"notes": ["Without the coupling, neither edge is a threefold level that lies clear of the other bands, so no split-off energy is given.", "Spins at the valence edge: the band's two branches lie within 1 meV of each other. Near the zone-boundary point k = (0.5, −0.5, 0) they have no splitting that is linear in k, or one with a coefficient under 0.05 eV Å. The fit gives about 0.006, which is too small to be resolved here.", "Spins at the conduction edge: the band's two branches lie within 1 meV of each other. Near the zone-boundary point k = (0, 0.5, 0) they have no splitting that is linear in k, or one with a coefficient under 0.05 eV Å.", "The remaining notes are on the crystal's structure and ground state.", "In our tests on crystals of molecules, so narrow a gap in r²SCAN+rVV10 was typically 25 to 40% narrower than HSE06's, which may itself be too narrow."]}, "run_times": {"this_property": ["r²SCAN single point, 2 runs (39 atoms): 12 s (32 k-points) and 19 s (128 k-points) on 16 vCPUs (AMD EPYC).", "r²SCAN single point with band energies, 2 runs (39 atoms, 32 k-points): 17 s (bands at 61 k-points) and 27 s (bands at 139 k-points) on 16 vCPUs (AMD EPYC).", "r²SCAN+SOC single point with band energies (39 atoms, 32 k-points, with a search for the band edges over many further k-points): 82 s on 16 vCPUs (AMD EPYC).", "Together these used 42 vCPU-minutes."]}}